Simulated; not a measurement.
{"formula": "MgTiIrGa", "space_group": "F-43m", "property": "spin–orbit splittings at the band edges", "method": {"name": "r²SCAN with spin–orbit coupling", "program": "dft", "known_error": "In our tests on 11 semiconductors with no atom heavier than tellurium, r²SCAN's split-off energies were typically 5% under the measured ones (in Carrier and Wei, arXiv:cond-mat/0403409), while its gaps are usually too narrow, and its spin splittings have had only one test against measurement (Sakano et al., arXiv:1205.3005)."}, "notes": ["The bands, and so the gap, were made self-consistent with spin–orbit coupling, with no atom moved.", "Coordinates of k are in the reciprocal axes of the conventional cell.", "The remaining notes are on the crystal's structure and ground state.", "In an intermetallic compound, boride, carbide or silicide of a transition metal, the gap in r²SCAN can be too wide as well as too narrow."], "values": {"r²SCAN_gap_without_the_coupling_eV": 1.24, "r²SCAN_gap_with_the_coupling_eV": 1.16, "valence_top_at": "L", "conduction_bottom_at": "near k = (0.64, 0.62, 0)", "valence_spin_splitting_meV": 0, "valence_spin_splitting_coefficient_α_eV_Å": 0.06, "conduction_spin_splitting_meV": 50}, "structure": {"cell": {"a": 6.202}, "sites": [["Mg", "4a", 0, 0, 0], ["Ti", "4c", 0.25, 0.25, 0.25], ["Ir", "4b", 0.5, 0.5, 0.5], ["Ga", "4d", 0.75, 0.75, 0.75]], "relaxed_in": "r²SCAN", "starting_structure": "a calculated one from the Open Quantum Materials Database"}, "ground_state": {"method": "r²SCAN", "program": "dft", "energy_above_hull_meV_per_atom": 18, "magnetic_order": "none"}, "notes_on_the_results": {"notes": ["Without the coupling, neither edge is a threefold level that lies clear of the other bands, so no split-off energy is given.", "Spins at the valence edge: the band's two branches lie within 1 meV of each other. Near L they part by 2αk, with a linear coefficient α of 0.06 eV Å along [1 1 1] and next to nothing across it. The two branches carry next to no spin.", "Spins at the conduction edge: the band's two branches lie 50 meV apart. The edge is a valley away from the k-points at which time reversal makes them meet, so it has no linear coefficient."]}, "run_times": {"this_property": ["r²SCAN+SOC single point with band energies (4 atoms, 6×6×6 k-mesh, with a search for the band edges over many further k-points): 14 s on 4 vCPUs (AMD EPYC)."]}}